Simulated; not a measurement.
{"material": "amorphous SiO₂/largely crystalline HfO₂ with an oxide layer of Nb, at 3.6×10¹⁴ cations/cm²", "family": "thinner and thicker dipole layers between amorphous silica and largely crystalline hafnia", "design": {"dopant": "Nb", "codopant": null, "share": 50, "cations": 4}, "added_cations_1e14_per_cm2": {"Nb": 3.63}, "method": "Learned potentials made this structure. NEP89 quenched the two films, and PET-MAD relaxed them, and then, with every mass set to 25 u, melted the middle of the stack at 5000 K, held it at 3200 K for 4.5 ps, cooled it to 1400 K in 9 ps and then to 100 K, and relaxed it. r²SCAN at 500 eV (PAW, Γ point, dipole correction) then relaxed it for up to 12 steps, towards 0.12 eV/Å. Atoms tagged 0 stayed where the potentials put them, and those tagged 2 moved as one body. The undoped stacks' and crystalline oxides' values were calculated beforehand in the DFT code, with the same PAW files. A threshold shift is the vacuum step of a blank, which is the same stack with a layer of HfO₂, less this stack's. The blank's layer has as many cations as this one. What HSE06 adds to the blank is taken from a blank with eight. No cell was tested for whether bonds still join the silica to the hafnia.", "check_against_measurements": "At this dose the method failed its check. With La, Al and Y, mean shifts from the blank were 0.165 V off, where predicting no shift gives 0.166, though the three came out in the measured order. From the stack with no layer, which wasn't the check's zero, they were 0.05 V off. The measured values were interpolated or scaled from other doses, and the other elements and quantities are unchecked at this one. No measured shift was compared for Nb.", "limits": "There is no silicon channel, gate metal or fixed charge, and the layer was put at the interface by hand. The potentials have no explicit long-range electrostatics. PET-MAD's energies favour large dipoles more than r²SCAN's do, so it probably exaggerates differences between layers. The slab's free faces can set its gap. The melt's height is fixed by an assumed volume for each oxide, which the added thickness mostly repeats.", "note": "This is one small glass. Its step scatters from glass to glass by 0.6 to 1.2 V, depending on the layer, so only the mean of many is a prediction. A state's shares are as the DFT code divides it among the atoms, and another division would give other shares.", "zero_of_the_shifts": "The blank only adds HfO₂ to HfO₂, which should shift nothing, yet its vacuum step lies 0.21 ± 0.05 V from that of the stack with no layer, for an unknown cause. So the zero of these shifts is unsure by about that much, and those from the blank were mostly more negative than the measured ones.", "threshold_shift_of_all_cells_V": {"mean": -0.245, "standard_error": 0.067, "cells": 128, "mean_from_the_stack_with_no_layer": -0.032}, "r2SCAN": {"vacuum_step_hafnia_less_silica_eV": -1.503, "slab_gap_eV": 3.6, "highest_filled_state_shares": {"O": 0.95, "Si": 0.0, "Hf": 0.02, "Nb": 0.03}, "lowest_empty_state_shares": {"O": 0.37, "Si": 0.02, "Hf": 0.02, "Nb": 0.59}, "threshold_shift_V": 0.586, "largest_force_left_eV_per_angstrom": 0.072, "dopants": {"Nb": {"effective_coordination_number": 4.04, "oxygen_bond_angstrom": 1.86, "share_of_its_oxygens_on_Si": 0.59, "share_of_its_oxygens_on_Hf": 0.35}}, "Si_O_Si_bridges": 42, "oxygens_on_one_Si": 12, "O_O_bonds": 0}, "structure_from_the_learned_potentials": {"cell_angstrom": [10.5, 10.5, 28.0], "elements": "O Si O O O O O O Si Si O O O Si O O O Si O O Si O O O Si Si O Si Si Si Si O O O O O O Si Si O Si O Si O O O O O Si Si O O O Si O O O Si O O Si O Si O O Si Si O O O O O Hf O O O Hf O O O O O O O O O Hf O Hf O O O O O O O Hf O O O O O Hf O Hf O O O Hf O Hf Hf Hf O O O Hf O Hf Hf O O O Hf Hf O Hf O Hf O O Hf O O O Hf O Hf Hf Hf O Hf O O Nb O O O Nb O O Nb O O O Nb O O", "tags": "11000011000111110101000110110001100010001001010111000100100101010110100021211122221122221212212211122111121222221212111121122122212211111212211111111111111111", "positions_angstrom": [[9.208, 3.273, 11.957], [0.84, 1.044, 9.28], [7.84, 9.416, 5.669], [8.157, 5.403, 7.458], [1.144, 0.239, 5.916], [3.814, 4.537, 5.656], [6.904, 9.147, 10.322], [6.613, 1.01, 9.755], [5.002, 1.686, 6.192], [2.759, 5.348, 6.619], [5.724, 2.92, 5.446], [3.451, 1.613, 11.305], [4.418, 10.002, 9.971], [2.412, 8.935, 13.548], [7.102, 4.622, 11.704], [5.188, 6.364, 12.497], [7.448, 3.324, 8.967], [8.725, 4.736, 11.48], [1.737, 1.59, 8.038], [1.616, 7.938, 17.043], [8.158, 5.497, 5.831], [0.932, 2.723, 5.718], [3.029, 6.828, 6.038], [9.188, 4.931, 9.913], [1.12, 3.4, 14.026], [9.995, 9.21, 8.722], [9.545, 8.569, 10.156], [10.277, 2.106, 11.863], [6.322, 9.556, 6.235], [4.019, 7.942, 6.653], [8.679, 4.283, 8.509], [5.307, 5.763, 9.987], [7.484, 6.839, 10.897], [1.177, 5.092, 6.518], [6.14, 9.698, 7.853], [0.122, 8.522, 5.673], [9.487, 0.759, 12.371], [4.744, 5.787, 8.515], [5.435, 4.437, 5.9], [9.903, 0.354, 8.771], [6.197, 5.921, 11.327], [5.652, 0.36, 5.575], [0.051, 3.935, 6.296], [3.874, 4.082, 12.191], [9.838, 3.474, 7.69], [5.119, 3.112, 10.098], [8.956, 8.503, 7.709], [1.784, 0.005, 10.125], [3.209, 0.072, 10.927], [6.15, 2.398, 9.097], [4.578, 7.365, 8.09], [5.369, 8.294, 5.821], [9.338, 4.465, 5.342], [8.114, 8.305, 10.902], [8.583, 6.984, 5.431], [2.973, 9.179, 6.563], [0.36, 2.14, 10.361], [1.333, 9.26, 6.52], [5.412, 1.902, 7.737], [0.982, 2.21, 12.943], [9.041, 8.372, 6.087], [3.058, 9.774, 12.322], [1.845, 1.586, 6.418], [8.405, 8.621, 12.481], [5.596, 4.886, 7.462], [4.559, 2.759, 11.588], [5.96, 10.074, 9.429], [3.397, 1.702, 6.009], [1.615, 4.767, 13.294], [3.217, 5.222, 8.202], [0.969, 8.95, 8.076], [6.674, 5.241, 5.201], [6.513, 7.753, 22.372], [1.306, 2.735, 18.34], [10.47, 6.015, 22.746], [0.873, 6.129, 15.406], [8.451, 9.554, 17.206], [9.346, 2.456, 19.177], [2.412, 9.511, 22.793], [5.216, 9.502, 22.742], [2.73, 4.256, 20.969], [0.011, 4.267, 20.782], [4.427, 9.455, 19.012], [7.048, 8.092, 17.693], [2.412, 6.005, 22.787], [7.986, 0.757, 20.981], [6.512, 0.754, 22.369], [7.658, 9.507, 22.799], [0.028, 4.235, 18.704], [0.017, 0.758, 20.785], [6.361, 5.678, 18.077], [10.462, 2.518, 22.736], [2.736, 0.756, 20.978], [6.401, 2.798, 18.346], [5.267, 7.748, 20.784], [7.989, 7.761, 20.988], [2.891, 9.514, 17.079], [4.006, 2.441, 19.108], [1.703, 0.668, 16.953], [5.259, 4.253, 20.776], [2.406, 2.51, 22.788], [1.528, 9.565, 18.874], [5.357, 0.886, 18.67], [9.437, 9.527, 19.045], [2.932, 2.355, 16.851], [0.019, 7.772, 20.793], [9.524, 0.863, 17.126], [7.983, 4.262, 20.976], [3.85, 6.005, 21.259], [7.653, 2.507, 22.787], [9.101, 6.011, 21.272], [1.262, 4.259, 22.366], [2.559, 6.166, 16.682], [5.265, 0.749, 20.781], [1.249, 5.808, 18.299], [5.215, 5.998, 22.738], [5.291, 7.585, 18.58], [1.836, 3.023, 15.372], [0.381, 7.827, 18.641], [8.187, 6.232, 17.393], [5.211, 2.506, 22.735], [7.416, 2.445, 15.514], [9.45, 5.797, 12.514], [1.268, 7.761, 22.376], [1.263, 0.76, 22.37], [4.081, 6.05, 19.229], [3.852, 9.506, 21.264], [7.658, 6.004, 22.797], [9.096, 2.511, 21.262], [3.68, 5.653, 14.961], [10.468, 9.519, 22.756], [3.846, 2.507, 21.258], [4.441, 2.532, 15.43], [4.068, 7.595, 17.037], [9.525, 7.783, 17.148], [8.108, 2.356, 17.351], [7.084, 0.422, 17.805], [6.508, 4.255, 22.364], [0.417, 0.819, 18.587], [9.105, 9.511, 21.276], [2.737, 7.758, 20.981], [4.983, 4.277, 18.65], [3.49, 4.36, 17.313], [9.297, 6.096, 19.149], [3.433, 5.688, 13.196], [8.828, 9.717, 15.144], [8.428, 6.097, 15.348], [9.016, 4.261, 17.316], [9.5, 9.739, 13.467], [4.198, 0.672, 17.119], [5.666, 2.218, 12.628], [5.883, 1.821, 14.523], [2.879, 9.316, 15.021], [0.738, 9.128, 13.487], [5.928, 0.098, 14.658], [9.928, 5.616, 14.396], [10.055, 3.78, 14.51], [2.595, 7.382, 13.063]]}, "structure_after_r2SCAN": {"cell_angstrom": [10.5, 10.5, 28.0], "elements": "O Si O O O O O O Si Si O O O Si O O O Si O O Si O O O Si Si O Si Si Si Si O O O O O O Si Si O Si O Si O O O O O Si Si O O O Si O O O Si O O Si O Si O O Si Si O O O O O Hf O O O Hf O O O O O O O O O Hf O Hf O O O O O O O Hf O O O O O Hf O Hf O O O Hf O Hf Hf Hf O O O Hf O Hf Hf O O O Hf Hf O Hf O Hf O O Hf O O O Hf O Hf Hf Hf O Hf O O Nb O O O Nb O O Nb O O O Nb O O", "tags": "11000011000111110101000110110001100010001001010111000100100101010110100021211122221122221212212211122111121222221212111121122122212211111212211111111111111111", "positions_angstrom": [[9.231, 3.251, 11.983], [0.83, 1.063, 9.268], [7.84, 9.416, 5.669], [8.157, 5.403, 7.458], [1.144, 0.239, 5.916], [3.814, 4.537, 5.656], [6.892, 9.147, 10.346], [6.668, 1.002, 9.727], [5.002, 1.686, 6.192], [2.759, 5.348, 6.619], [5.724, 2.92, 5.446], [3.504, 1.605, 11.344], [4.423, 10.053, 9.895], [2.502, 8.89, 13.449], [7.183, 4.654, 11.708], [5.3, 6.44, 12.428], [7.448, 3.324, 8.967], [8.81, 4.726, 11.475], [1.737, 1.59, 8.038], [1.941, 7.954, 16.913], [8.158, 5.497, 5.831], [0.932, 2.723, 5.718], [3.029, 6.828, 6.038], [9.237, 4.895, 9.9], [1.34, 3.36, 13.889], [9.995, 9.21, 8.722], [9.564, 8.587, 10.16], [10.309, 2.102, 11.808], [6.322, 9.556, 6.235], [4.019, 7.942, 6.653], [8.679, 4.283, 8.509], [5.327, 5.726, 9.976], [7.547, 6.824, 10.756], [1.177, 5.092, 6.518], [6.14, 9.698, 7.853], [0.122, 8.522, 5.673], [9.563, 0.707, 12.232], [4.744, 5.787, 8.515], [5.435, 4.437, 5.9], [9.903, 0.354, 8.771], [6.282, 5.928, 11.265], [5.652, 0.36, 5.575], [0.051, 3.935, 6.296], [4.09, 4.021, 12.27], [9.838, 3.474, 7.69], [5.127, 3.088, 10.068], [8.956, 8.503, 7.709], [1.783, 0.052, 10.13], [3.234, 0.092, 10.882], [6.169, 2.382, 9.081], [4.578, 7.365, 8.09], [5.369, 8.294, 5.821], [9.338, 4.465, 5.342], [8.124, 8.302, 10.88], [8.583, 6.984, 5.431], [2.973, 9.179, 6.563], [0.349, 2.202, 10.294], [1.333, 9.26, 6.52], [5.412, 1.902, 7.737], [1.058, 2.174, 12.834], [9.041, 8.372, 6.087], [3.128, 9.708, 12.213], [1.845, 1.586, 6.418], [8.419, 8.56, 12.466], [5.596, 4.886, 7.462], [4.675, 2.696, 11.578], [5.981, 10.079, 9.421], [3.397, 1.702, 6.009], [1.754, 4.76, 13.163], [3.217, 5.222, 8.202], [0.969, 8.95, 8.076], [6.674, 5.241, 5.201], [6.887, 7.798, 22.203], [1.638, 2.794, 18.143], [10.843, 6.059, 22.576], [1.203, 6.072, 15.365], [8.761, 9.595, 17.094], [9.701, 2.491, 19.006], [2.785, 9.555, 22.624], [5.59, 9.547, 22.573], [3.103, 4.3, 20.8], [0.384, 4.311, 20.613], [4.772, 9.499, 18.872], [7.386, 8.13, 17.561], [2.786, 6.05, 22.618], [8.359, 0.801, 20.812], [6.885, 0.798, 22.2], [8.031, 9.552, 22.629], [0.363, 4.279, 18.54], [0.39, 0.802, 20.616], [6.679, 5.729, 17.885], [10.835, 2.562, 22.567], [3.109, 0.8, 20.808], [6.72, 2.844, 18.121], [5.64, 7.792, 20.615], [8.362, 7.805, 20.819], [3.178, 9.554, 16.922], [4.354, 2.485, 18.953], [2.021, 0.719, 16.785], [5.633, 4.297, 20.607], [2.779, 2.554, 22.618], [1.854, 9.619, 18.697], [5.68, 0.93, 18.499], [9.775, 9.574, 18.904], [3.274, 2.383, 16.669], [0.392, 7.816, 20.624], [9.86, 0.89, 16.954], [8.356, 4.306, 20.806], [4.224, 6.049, 21.09], [8.026, 2.552, 22.618], [9.474, 6.055, 21.103], [1.636, 4.304, 22.196], [2.907, 6.203, 16.602], [5.639, 0.794, 20.612], [1.593, 5.852, 18.213], [5.588, 6.043, 22.568], [5.62, 7.636, 18.407], [2.223, 2.948, 15.118], [0.7, 7.863, 18.485], [8.514, 6.275, 17.235], [5.584, 2.55, 22.565], [7.804, 2.437, 15.313], [9.612, 5.776, 12.438], [1.641, 7.805, 22.206], [1.636, 0.804, 22.201], [4.411, 6.099, 19.045], [4.225, 9.551, 21.095], [8.031, 6.048, 22.627], [9.469, 2.555, 21.093], [3.95, 5.66, 14.862], [10.841, 9.563, 22.587], [4.22, 2.551, 21.089], [4.855, 2.594, 15.333], [4.407, 7.668, 16.866], [9.854, 7.838, 16.985], [8.447, 2.395, 17.166], [7.431, 0.48, 17.692], [6.881, 4.299, 22.195], [0.747, 0.878, 18.413], [9.478, 9.555, 21.107], [3.11, 7.803, 20.811], [5.328, 4.318, 18.475], [3.808, 4.372, 17.168], [9.634, 6.147, 18.983], [3.614, 5.684, 13.125], [8.997, 9.768, 15.024], [8.771, 6.12, 15.209], [9.334, 4.303, 17.179], [9.596, 9.697, 13.344], [4.511, 0.69, 16.961], [5.86, 2.099, 12.486], [6.23, 1.827, 14.383], [3.047, 9.322, 14.877], [0.829, 9.061, 13.399], [6.238, 0.113, 14.604], [10.278, 5.616, 14.282], [10.335, 3.78, 14.493], [2.679, 7.333, 13.009]]}, "run_times": ["melt and quench of 2 cells with the learned potential PET-MAD, 64 runs (158 atoms): 1,985 to 5,702 s each on 4 vCPUs (AMD EPYC, Intel Xeon).", "r²SCAN relaxation, 128 runs (158 atoms): 85 to 743 s each on 16 vCPUs (AMD EPYC, Intel Xeon).", "HSE06 single point, 4 runs (158 atoms): 402 to 542 s each on 16 vCPUs (AMD EPYC)."]}